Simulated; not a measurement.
{"formula": "CaSe", "space_group": "Fm-3m", "property": "point defect", "of": {"defect": "Se vacancy"}, "method": {"name": "HSE06 supercell at one k-point, with the atoms held where r²SCAN+rVV10 left them after a search in PBEsol, and corrected for its size", "program": "VASP 6.6.1, with our DFT code for the band gap and the permittivities, and pydefect 0.10.1 for the correction", "known_error": "Seven anion vacancies' levels were 0.5 eV from measured ones on average."}, "notes": ["Charges from +2 to 0 were calculated, in a supercell of 54 atoms whose images lie 12.5 Å apart. There, at one mean-value k-point, away from Γ, VASP relaxed seven defect structures with PBEsol, and then, with r²SCAN+rVV10, the best at each charge that the defect held. A relaxation stops, often at its first step in the second functional, once it is predicted to gain under 4 meV more in the first or 8 meV in the second, and that gain is counted. One that runs out of steps may have up to 50 meV left. The size correction (after Kumagai and Oba) uses a static permittivity of 10.8.", "The remaining notes are on the crystal's structure and ground state.", "The gap in r²SCAN+rVV10 is typically 20 to 30% too narrow, by our tests."], "caution": "Some of these results are doubtful; see the notes after them.", "values": {"host_band_gap_eV": 2.97, "stable_charges": [2, 1, 0], "further_charges_may_be_stable": true, "transition_levels": [{"charges": "+2/+1", "above_valence_band_eV": 1.33, "below_conduction_band_eV": 1.63}, {"charges": "+1/0", "above_valence_band_eV": 2.34, "below_conduction_band_eV": 0.62}]}, "structure": {"cell": {"a": 5.908}, "sites": [["Ca", "4a", 0, 0, 0], ["Se", "4b", 0.5, 0.5, 0.5]], "relaxed_in": "r²SCAN+rVV10", "starting_structure": "a measured one from the Crystallography Open Database"}, "ground_state": {"method": "r²SCAN+rVV10", "program": "our DFT code", "energy_above_hull_meV_per_atom": 0, "magnetic_order": "none"}, "notes_on_the_results": {"notes": ["VASP then ran HSE06 on three of the defect's structures and on the perfect cell, with the atoms held. Those are the states that were stable in r²SCAN or might become so, and the hybrid hasn't tested any other charge. The valence-band top is the perfect cell's highest level, moved by r²SCAN's step from its k-point to the true top, and the gap of 3.0 eV is HSE06's by our DFT code.", "As the Fermi level rises through the gap, the defect's charge goes from +2 to +1, then 0. (+2/+1) lies 1.33 eV above the valence-band top and 1.63 eV below the conduction-band bottom. (+1/0) lies 2.34 eV above the valence-band top and 0.62 eV below the conduction-band bottom. No negative state was found to be stable in the gap.", "Counting from the valence-band top, the study from r²SCAN+rVV10's energies, in the same gap, has (+2/+1) at 1.19 eV; (+1/0) at 2.31 eV.", "At a charge of +2, its 6 nearest Ca (at first 2.95 Å away) move about 0.2 Å outwards. At a charge of +1, with one unpaired electron and 73% of the atoms' spin on six Ca and two Se, its 6 nearest Ca (at first 2.95 Å away) move about 0.05 Å outwards. At a charge of 0, its 6 nearest Ca (at first 2.95 Å away) move by under 0.05 Å on average.", "No run was made at a negative charge, since the search stops where PBEsol shows no level of the defect's own for more electrons, so such a state isn't ruled out.", "HSE06 often makes so wide a gap too narrow, by a few tenths of an eV or, in the widest, by over 2 eV, so levels may lie further from one edge or both than is given, and one just inside the true gap may be missed."]}, "run_times": {"this_property": ["Our DFT code, r²SCAN single point, 2 runs (2 atoms): 4 s (6×6×6 k-mesh) and 4 s (9×9×9 k-mesh) on 4 vCPUs (AMD EPYC).", "Our DFT code, r²SCAN single point with band energies, 2 runs (2 atoms, 6×6×6 k-mesh): 4 s (bands at 46 k-points) and 4 s (bands at 6 k-points) on 4 vCPUs (AMD EPYC).", "Our DFT code, HSE06 single point (2 atoms, 6×6×6 k-mesh): 4 s on 16 vCPUs (AMD EPYC).", "Our DFT code, r²SCAN single point with band energies (2 atoms, 7×7×7 k-mesh, bands at 4 k-points): 4 s on 4 vCPUs (AMD EPYC).", "Our DFT code, r²SCAN DFPT Γ-point phonons, permittivity and Born charges with their ground state (2 atoms, 6×6×6 k-mesh, further k-points of its own for the field's response): 11 s on 4 vCPUs (AMD EPYC).", "pydefect, finite-size charge corrections, 8 runs: 2 to 3 s each on 4 vCPUs (AMD EPYC), summing to 23 s.", "Its runs, timed or not, include those on the perfect crystal, and the semilocal search for the defect's structures."]}}